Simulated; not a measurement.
{"formula": "K2Mn2Br7", "space_group": "P-1", "property": "relaxed structure and formation energy", "method": {"name": "r²SCAN+U+rVV10 (U = 1.7 eV on Mn)", "program": "dft", "known_error": "On oxides and halides with a U in our tests, it missed measured formation enthalpies by 0.03 eV per atom and volumes by 2% on average. Its competing phases and elements may have used any of our builds. Put on one zero, their energies agreed within 0.13 meV per atom in nine of ten, but about one magnetic run in fifty ended in another state."}, "notes": ["A learned potential took the relaxation's first steps, and DFT finished it. No distortion of lower symmetry was looked for, except any that an order of spins or orbitals brings, so the crystal may be unstable against one.", "The hull is built from a list of measured and predicted phases of these elements, in the same method. Most of those were relaxed by a learned potential and then loosely by DFT, which in a few left the potential's cell as it was.", "The energies of the metals with a U, and of O₂, F₂ and Cl₂, each have a shift that is fitted to measured formation enthalpies.", "A label such as Br1 counts that element's sites, in the structure's order.", "The formation energy is relative to bcc K, Mn's fitted energy and solid Br₂.", "Our list of phases has no other structure of this formula, so none was compared.", "Its gap is called direct or indirect in the zone of the magnetic cell, which is twice as large as the crystal's primitive cell and folds its bands.", "In our tests on five chlorides and bromides, the gap in r²SCAN with a U was up to 1.5 eV too narrow.", "r²SCAN+U+rVV10 can choose the wrong magnetic order, or give one to a crystal that really has none."], "caution": "Some of these results are doubtful; see the notes after them.", "structure": {"cell": {"a": 5.97, "b": 7.669, "c": 8.353, "alpha": 69.62, "beta": 89.08, "gamma": 88.39}, "sites": [["K", "2i", 0.2199, 0.5328, 0.2404], ["Mn", "2i", 0.1572, 0.9967, 0.7001], ["Br", "1a", 0, 0, 0], ["Br", "2i", 0.2528, 0.0105, 0.3895], ["Br", "2i", 0.2726, 0.6659, 0.8348], ["Br", "2i", 0.2758, 0.3189, 0.644]], "relaxed_in": "r²SCAN+U+rVV10 (U = 1.7 eV on Mn)", "before_relaxation": {"source": "a calculated one from the Alexandria database", "space_group": "C2/m", "cell": {"a": 10.659, "b": 13.681, "c": 6.215, "beta": 99.24}, "sites": [["K", "4g", 0, 0.2983, 0], ["Mn", "4i", 0.2232, 0, 0.4141], ["Br", "2c", 0, 0, 0.5], ["Br", "4i", 0.3886, 0, 0.7293], ["Br", "8j", 0.2369, 0.1569, 0.2418]]}}, "values": {"formation_energy_eV_per_atom": -1.34, "energy_above_hull_meV_per_atom": 92, "band_gap_eV": 0.33, "gap_is_direct": false, "least_direct_gap_eV": 0.4, "density_g_per_cm3": 3.46, "volume_Å3_per_atom": 32.57, "magnetic_order": "antiferromagnetic", "kind_of_order_is_decided_in_this_method": true, "net_moment_μB_per_formula_unit": 0.0, "dimensions_of_bonding": 3, "is_polar": false, "nearest_neighbours_Å": {"Mn–Br": 2.47, "K–Br": 3.19}, "neighbours": {"K": "8 Br at 3.19 to 3.76 Å [1 more Br at 4.27 Å]", "Mn": "5 Br at 2.47 to 2.67 Å [distorted MnBr₅ trigonal bipyramid]", "Br1": "2 Mn at 2.67 Å (180° apart) and 2 K at 3.66 Å", "Br2": "2 Mn at 2.58 and 2.61 Å (96° apart) and 1 K at 3.76 Å", "Br3": "1 Mn at 2.47 Å and 3 K (1 at 3.19, 1 at 3.50 and 1 at 3.51 Å)", "Br4": "1 Mn at 2.47 Å and 3 K (1 at 3.21, 1 at 3.39 and 1 at 3.51 Å)"}, "shortest_distances_of_other_pairs_Å": {"Mn–Mn": 3.84}, "lowest_mixture_of_other_formulas": [{"formula": "KMnBr3", "space_group": "Pnma", "share_of_atoms": 0.682, "formation_energy_eV_per_atom": -1.572, "structure_is_from": "the Materials Project"}, {"formula": "KBr3", "space_group": "Pnma", "share_of_atoms": 0.182, "formation_energy_eV_per_atom": -1.036, "structure_is_by_analogy": true}, {"formula": "MnBr2", "space_group": "P-3m1", "share_of_atoms": 0.136, "formation_energy_eV_per_atom": -1.259, "structure_is_from": "the Materials Project"}], "energy_above_that_mixture_meV_per_atom": 92}, "notes_on_the_results": {"notes": ["The crystal's relaxation began in space group C2/m with 11 atoms in the primitive cell, and didn't keep that symmetry.", "Through its 5 Br, Mn shares an edge with 1 Mn, and a corner with 1 Mn (Mn–Br–Mn 180°). That count leaves out K.", "Occupations of the d shells' natural orbitals, out of 1 for each spin, with U = 1.7 eV on Mn: Mn, majority 1.00 × 3, 0.99, 0.87 and minority 0.14, 0.09, 0.07, 0.04, 0.03.", "The electrons with a U may settle in several states, and this is the lowest that a search found in this cell."]}, "run_times": {"relaxation_and_ground_state": ["The learned potential PET-OMat, first guess at the structure, which DFT may not use (11 atoms): 8 s on 4 vCPUs (Intel Xeon).", "r²SCAN+U+rVV10 single point, 5 runs (11 atoms, spin-polarised): from 14 s (32 k-points, light settings) to 32 s (24 k-points) on 4 vCPUs (Intel Xeon), summing to 2.0 min.", "r²SCAN+U+rVV10 single point, 62 runs (spin-polarised): from 6 s (11 atoms, 36 k-points) to 66 s (22 atoms, 160 k-points) on 16 vCPUs, summing to 15 min.", "r²SCAN+U+rVV10 search for the lowest filling of the orbitals, 5 runs (spin-polarised, light settings): from 20 s (11 atoms, 8 k-points) to 3.4 min (22 atoms, 4 k-points) on 4 vCPUs (Intel Xeon), summing to 7.1 min.", "r²SCAN+U+rVV10 search for the lowest filling of the orbitals (22 atoms, 4 k-points, spin-polarised, light settings): 84 s on 16 vCPUs (Intel Xeon).", "r²SCAN+U+rVV10 relaxation, 14 runs (spin-polarised): from 13 s (11 atoms, 54 k-points, 2 steps) to 2.9 min (22 atoms, 60 k-points, 10 steps) on 16 vCPUs, summing to 14 min.", "r²SCAN+U+rVV10 relaxation, 3 runs (spin-polarised, 5 steps): from 23 s (22 atoms, 24 k-points) to 83 s (11 atoms, 120 k-points) on 16 vCPUs (Intel Xeon), summing to 2.8 min.", "r²SCAN+U+rVV10 single point, 43 runs (spin-polarised): from 8 s (22 atoms, 8 k-points, light settings) to 1.7 min (11 atoms, 128 k-points) on 16 vCPUs (Intel Xeon), summing to 18 min.", "r²SCAN+U+rVV10 single point, 2 runs (spin-polarised): 44 s (11 atoms, 36 k-points) and 47 s (22 atoms, 18 k-points) on 4 vCPUs (Intel Xeon).", "r²SCAN+U+rVV10 single point with band energies, 3 runs (22 atoms, 60 k-points, spin-polarised): from 1.9 min (bands at 146 k-points) to 4.4 min (bands at 67 k-points) on 16 vCPUs (Intel Xeon), summing to 8.3 min.", "Together these used 17 vCPU-hours."]}}